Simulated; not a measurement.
{"property": "capture of carriers at a defect's level", "host": "hexagonal La₂O₃", "formula": "La2O3", "space_group": "P-3m1", "defect": "vanadium (V, which isn't a vacancy) on a site of La", "symbol": "V_La", "level": "(+1/0)", "series": ["Capture at the levels of V_La in hexagonal La₂O₃", "Capture at the (+1/0) level of V_La in hexagonal La₂O₃, alone and with a neighbouring defect", "Capture at the (+1/0) level of defects on a site of La in hexagonal La₂O₃", "Capture at the (+1/0) level of V on a cation's site, in several hosts"], "method": "Every value is calculated by DFT, and not measured, in our plane-wave PAW DFT code. Each is under its method's name: the screened hybrid HSE06; DD-r²SCAN, which is r²SCAN with a share of 1/ε∞ = 0.225 of unscreened exact exchange; the middle-range hybrid HISS; or plain r²SCAN, whose gap is too narrow. The cell has 120 sites, on r²SCAN's lattice, with one mean-value k-point and smooth cutoffs centred on 510 eV (HSE06 and HISS) and 540 eV (DD-r²SCAN and r²SCAN). Each charge's start came from a search of many sites, shapes and spins in r²SCAN and HSE06. HSE06 relaxed those starts. To find two states that a downhill path joins, one charge's structure is then given the other charge and relaxed. Each method relaxed both states at those spins, and followed each along the line through the minima, with closed shells kept unpolarised. Lower electronic states were searched for at both minima's structures, and not at the other points. The points take a looser SCF tolerance than the default, which moved a test's energy by under 0.2 meV. Where the carrier leaves its orbital on the defect, the difference of the two curves is extended as a straight line. Levels have Kumagai and Oba's correction (Phys. Rev. B 89, 195205), and count from that method's own band edges. The ions beyond the cell are added, as a second vibration that a point charge displaces, to the relaxation energies, Huang–Rhys factors, light, barriers and cross-sections. Cross-sections follow Alkauskas, Yan and Van de Walle (Phys. Rev. B 90, 075202), on each method's anharmonic curves. All take HSE06's electron–phonon coupling with the bands within 26 meV of the edge, uncorrected for the cell's charge, and a point charge's Sommerfeld factor at HSE06's harmonic mean mass. That analysis is by our own code. There is no spin–orbit coupling, dispersion term, vibrational entropy or narrowing of the gap by vibrations.", "lab_check": {"result": "This kind missed most of the marks that were set before it was compared with measurements. Only its levels passed. The figures are HSE06's, mostly for Si, Ge and GaN, and no gate oxide or silicon nitride was checked.", "levels": "Passed in HSE06 and DD-r²SCAN, and missed in the other two. 55 of 57 were found, and missed by 0.13 eV on average (10% of the gap), and by up to 0.67. DD-r²SCAN's missed by 0.13, HISS's by 0.18 and r²SCAN's by 0.28. Differences within a host missed by 0.14 eV, which is 90% of their mean size, though those over 0.2 eV had the right sign in 93% of pairs. The only three in oxides (Ga₂O₃ and ZnO) were all about 0.4 eV too shallow (34 to 71% of their depth). HSE06's gaps of GaN and AlN are 8% too narrow, and the other hybrids' 5 to 16% too wide. Oxides' gaps may be further off.", "relaxation_energies": "Missed. 20 were too large by 0.17 eV on average (53% of the measured mean), as an offset and not a factor, and the other hybrids' were larger still. In GaN about 0.07 eV of that comes from how the measured ones are defined. Changes within a host were good to 28%, and those over 0.1 eV had the right sign in 96% of pairs. Ten phonon energies were 37% too low, largely as they leave out the ions beyond the cell.", "light": "Missed. All 16 energies were too low, by 0.45 eV on average (17%; DD-r²SCAN's missed by 12% and HISS's by 11%) and by up to 1.3 in ZnO, though changes over 0.2 eV within a host all had the right sign. Ten widths in GaN were within 11% on average, but their order was unreliable.", "cross_sections": "Missed badly. 30 of 44 got a value. The 16 that release under three times their relaxation energy were off by a median factor of 10, and by up to 10⁵. The other 14 were off by a median factor of about 6,000, and by up to 10¹⁰ or more, nearly all too low, as were all 7 at attractive centres.", "barriers": "Missed. The cross-sections' own had a value for only 11, which missed by 0.02 eV on average, or as much as their size. Of the 16 classical barriers on the curves, 8 were under 0.1 eV, and the rest were 0.12 to 2.3 eV. So a high barrier or a small cross-section here doesn't show that the real capture is slow."}, "known_error": "A random sample, of 69 levels of 25 defects, was repeated in HSE06 in a cell about twice as large, at one k-point. In gaps over 2 eV the levels moved by 0.3% of the gap on average, the relaxation energies by 1.5% of their mean and the barriers by 5% of theirs. In narrower gaps those were 1.3%, 7% and 27%, the last mostly in a few cases. Cross-sections typically moved under twofold, but at worst by over 10⁵ (in Ge). By the later, fuller set of those repeats, about one in nine distances between the minima, and one in seven Huang–Rhys factors, moved by 10% or more. Searching 26 crossings in all coordinates changed their barriers by about 20% of their mean, and lowered 5 by over 0.1 eV. In a small cell, VASP's HSE06 repeated 172 sums of the two relaxation energies to 0.3% of their mean in the wider gaps, and to 0.5% in the narrower. In one more it ended in another electronic state, and was 55% higher. A barrier that rests on an extended curve is rough. Searching 47 defects again, with three times the random moves, found a state that was over 0.1 eV lower at 5 of their 154 stable charges (3%), all in oxides.", "definitions": "Q is the mass-weighted distance along the straight line from the higher charge's minimum (x = 0) to the lower's (x = 1). A charge's relaxation energy is its energy at the other's structure above its own minimum. Its phonon energy is from the cell's curvature along Q about that minimum, and its Huang–Rhys factor counts the phonons in its relaxation. A barrier on the curves is the least classical energy at which the two states meet, with the carrier at its band's edge. Tunnelling or a crossing off the line can make a real activation energy far lower, and a repulsive centre's field adds to it. Marcus's is (released − λ)²/4λ, for the mean relaxation energy λ, where the two are within twofold. A capture is inverted if it releases more than the final charge's relaxation energy. Light's energies are vertical ones, between the level and that band's edge. They're given where they lie in the gap and both charges keep the carrier on the defect, and don't show that it glows. A width is at half height, for a Gaussian. It takes one vibration along the line for all those in the cell, and so is narrower than they would give wherever soft and stiff ones both take part. A cross-section is for direct capture by many phonons alone, into one final structure, and is the coefficient over √(3kT/m), with the density-of-states mass. It leaves out capture through excited or hydrogen-like states, other vibrations, Auger capture and light, so a real one can be far larger. The carrier is taken to be in its band, though many oxides trap holes by themselves. A host's atom between the sites, with an empty site beside it, has sometimes just swung aside by about 1 Å, with its bonds whole. A small v is a vacancy.", "notes_with_values_in_HSE06_unless_they_name_another_method": ["In this host HSE06 traps a hole with no defect, about 0.29 eV from its band's edge. So a defect binds one only by as much as its level is deeper than that."], "band_gap_eV": {"HSE06": 5.24, "DD-r²SCAN": 6.03, "HISS": 5.89, "r²SCAN": 4.23}, "level_above_valence_band_eV": {"HSE06": 3.03, "DD-r²SCAN": 3.27, "HISS": 3.17, "r²SCAN": 2.57}, "distance_between_the_minima_u½Å": {"HSE06": 2.56, "DD-r²SCAN": 2.48, "HISS": 2.49, "r²SCAN": 2.37}, "longest_move_of_an_atom_Å": {"HSE06": 0.15, "DD-r²SCAN": 0.15, "HISS": 0.15, "r²SCAN": 0.14}, "part_of_each_relaxation_energy_from_ions_beyond_the_cell_eV": 0.31, "states": [{"charge": 1, "net_spin_μB": 1, "structure_in_HSE06": "One V lies 0.78 Å from a 7-fold site of La, with 4 O at 1.76 to 1.85 Å.", "relaxation_energy_eV": {"HSE06": 1.42, "DD-r²SCAN": 1.46, "HISS": 1.54, "r²SCAN": 1.24}, "phonon_energy_meV": {"HSE06": 40, "DD-r²SCAN": 42, "HISS": 43, "r²SCAN": 39}, "Huang_Rhys_factor": {"HSE06": 33.0, "DD-r²SCAN": 32.0, "HISS": 33.0, "r²SCAN": 28.0}}, {"charge": 0, "net_spin_μB": 2, "structure_in_HSE06": "One V lies 0.70 Å from a 7-fold site of La, with 4 O at 1.90 to 1.96 Å.", "relaxation_energy_eV": {"HSE06": 1.42, "DD-r²SCAN": 1.47, "HISS": 1.56, "r²SCAN": 1.18}, "phonon_energy_meV": {"HSE06": 36, "DD-r²SCAN": 38, "HISS": 39, "r²SCAN": 36}, "Huang_Rhys_factor": {"HSE06": 35.0, "DD-r²SCAN": 35.0, "HISS": 37.0, "r²SCAN": 29.0}}], "electron_capture": {"reaction": "V_La(+1) + e⁻ → V_La(0)", "centre": "attractive", "energy_released_eV": {"HSE06": 2.21, "DD-r²SCAN": 2.76, "HISS": 2.72, "r²SCAN": 1.65}, "barrier_rests_on_an_extended_curve_in": "DD-r²SCAN and r²SCAN", "barrier_on_the_curves_eV": {"r²SCAN": 0.06}, "Marcus's_barrier_eV": {"HSE06": 0.11, "DD-r²SCAN": 0.29, "HISS": 0.22, "r²SCAN": 0.04}, "emitted_light_eV": {"HSE06": 0.79, "DD-r²SCAN": 1.29, "HISS": 1.17, "r²SCAN": 0.47}, "its_width_at_0_K_eV": {"HSE06": 0.58, "DD-r²SCAN": 0.61, "HISS": 0.63}, "absorbed_light_that_frees_the_carrier_eV": {"HSE06": 3.63, "DD-r²SCAN": 4.22, "HISS": 4.27, "r²SCAN": 2.89}, "doubts_on_the_cross_section": "The coupling is that of one of several orbitals of nearly the same energy, so the carrier's own may differ. With the coupling at V_La(+1) instead, HSE06 gives 1e-16 cm². An attractive centre often captures much faster through its hydrogen-like states.", "direct_multiphonon_cross_section_at_300_K_cm²": {"HSE06": 3.3e-15, "DD-r²SCAN": 3.6e-17, "HISS": 2.1e-16, "r²SCAN": 1.8e-14}, "its_range_among_the_hybrids_in_decades": 2.0, "in_HSE06": {"coupling_eV_per_u½Å": 0.028, "coupling_taken_at": "V_La(0)", "Sommerfeld_factor_at_300_K": 6.4, "coefficient_at_300_K_cm³_per_s": 3.8e-08, "cross_section_cm²": {"150 K": 3e-15, "450 K": 4.3e-15}, "its_activation_energy_near_300_K_eV": 0.01}}, "hole_capture": {"reaction": "V_La(0) + h⁺ → V_La(+1)", "centre": "neutral", "energy_released_eV": {"HSE06": 3.03, "DD-r²SCAN": 3.27, "HISS": 3.17, "r²SCAN": 2.57}, "barrier_rests_on_an_extended_curve_in": "HSE06, DD-r²SCAN, HISS and r²SCAN", "Marcus's_barrier_eV": {"HSE06": 0.46, "DD-r²SCAN": 0.56, "HISS": 0.42, "r²SCAN": 0.39}, "emitted_light_eV": {"HSE06": 1.61, "DD-r²SCAN": 1.81, "HISS": 1.62, "r²SCAN": 1.34}, "its_width_at_0_K_eV": {"HSE06": 0.56, "DD-r²SCAN": 0.57, "HISS": 0.6, "r²SCAN": 0.52}, "absorbed_light_that_frees_the_carrier_eV": {"HSE06": 4.44, "DD-r²SCAN": 4.74, "HISS": 4.72, "r²SCAN": 3.75}, "direct_multiphonon_cross_section_at_300_K_cm²": {"HSE06": 1.5e-20, "DD-r²SCAN": 1.2e-21, "HISS": 3.3e-20, "r²SCAN": 1.7e-19}, "its_range_among_the_hybrids_in_decades": 1.4, "in_HSE06": {"coupling_eV_per_u½Å": 0.011, "coupling_taken_at": "V_La(+1)", "Sommerfeld_factor_at_300_K": 1.0, "coefficient_at_300_K_cm³_per_s": 1.1e-13, "cross_section_cm²": {"150 K": 9.3e-22, "450 K": 1.7e-19}, "its_activation_energy_near_300_K_eV": 0.15}}, "agreement_between_methods": {"the_level_lies": {"in the gap's upper half": "HSE06, DD-r²SCAN, HISS and r²SCAN"}, "the_lower_barrier_on_the_curves_is": {"the electron's": "HSE06, DD-r²SCAN, HISS and r²SCAN"}, "the_electron's_capture_is": {"inverted": "HSE06, DD-r²SCAN, HISS and r²SCAN"}, "the_hole's_capture_is": {"inverted": "HSE06, DD-r²SCAN, HISS and r²SCAN"}, "range_of_λ_among_the_hybrids_as_percent_of_its_mean": 9}, "atoms_in_HSE06": {"orbital_that_takes_the_carrier": "By Löwdin's projections at x = 0.5 and one k-point, which can make like atoms differ, it has 77% on V1 (mostly d), 6% on O1 (mostly p) and 6% on O2 (mostly p), and 0% on the half of the atoms that is furthest from the defect.", "bonds_and_near_distances_that_change_most_Å_from_+1_to_0": ["La5–O2 2.661 → 2.512", "La3–O1 2.722 → 2.573", "La4–O1 2.656 → 2.511", "O1–V1 1.759 → 1.904", "O2–V1 1.762 → 1.904", "O3–V1 1.825 → 1.962"], "columns": "atom | place at x = 0, in Å from the defect's middle | move to x = 1, in Å | moments at x = 0 and 1, in μB | Bader charges likewise", "nearest_atoms": ["V1 | 0.00 0.00 0.00 | -0.03 0.02 0.08 | 0.90 1.79 | 2.13 1.88", "O1 | -0.06 -1.75 0.18 | 0.03 -0.14 -0.05 | -0.01 0.02 | -1.27 -1.38", "O2 | 1.49 0.93 0.17 | 0.14 0.04 -0.04 | -0.01 0.02 | -1.27 -1.38", "O3 | -0.01 0.01 -1.82 | -0.01 0.01 -0.06 | 0.04 0.06 | -1.29 -1.37", "O4 | -1.60 0.92 0.13 | -0.08 0.04 0.00 | 0.04 0.02 | -1.33 -1.38", "La1 | 1.99 1.18 -2.47 | -0.02 -0.02 0.06 | 0.00 0.01 | 2.14 2.13", "La2 | -2.04 1.17 -2.44 | 0.02 -0.01 0.03 | 0.01 0.01 | 2.14 2.13", "La3 | -0.04 -2.31 -2.49 | 0.01 0.04 0.07 | 0.00 0.01 | 2.15 2.14", "O5 | 2.25 -1.28 2.36 | -0.03 0.01 0.01 | 0.00 0.00 | -1.44 -1.45", "O6 | -0.03 2.64 2.36 | 0.01 -0.03 0.00 | 0.00 0.00 | -1.44 -1.45", "La4 | 1.97 -3.34 0.81 | -0.04 0.02 -0.03 | 0.00 0.01 | 2.16 2.15", "La5 | 3.88 -0.04 0.82 | -0.04 0.02 -0.03 | 0.00 0.01 | 2.16 2.15"]}, "curves_in_HSE06": {"columns": "x | Q in u½Å | the cell's energy in eV above its own minimum, of V_La(+1) | of V_La(0). Brackets mark a point that the curve leaves out, as one charge's electrons are changing their state there or before it, and a dash one that wasn't obtained.", "points": ["-1.34 | -3.43 | 2.611 | –", "-1.00 | -2.57 | 1.413 | –", "-0.67 | -1.72 | 0.614 | (2.768)", "-0.34 | -0.87 | 0.152 | 2.019", "0.00 | 0.00 | 0.000 | 1.107", "0.25 | 0.64 | 0.076 | 0.613", "0.50 | 1.28 | 0.296 | 0.268", "0.75 | 1.92 | 0.646 | 0.066", "1.00 | 2.56 | 1.112 | 0.000", "1.36 | 3.49 | (1.906) | 0.132", "1.78 | 4.55 | – | 0.587", "2.22 | 5.67 | – | 1.385", "2.69 | 6.89 | – | 2.585"]}, "host_crystal": {"primitive_cell_Å": ["3.9352 0.0000 0.0000", "-1.9676 3.4080 0.0000", "0.0000 0.0000 6.1270"], "supercell_matrix": [[2, 4, 0], [2, -2, 0], [-1, -2, -2]], "nearest_image_Å": 13.6, "means_over_directions_in_r²SCAN": {"optical_permittivity": 4.45, "static_permittivity": 26.2, "mean_longitudinal_optical_phonon_meV": 64}, "masses_of_one_band_and_valley_in_HSE06": {"electron": {"density_of_states": 1.0, "harmonic_mean": 1.0}, "hole": {"density_of_states": 2.3, "harmonic_mean": 1.9}}}, "run_times": ["HSE06 relaxation and search for lower electronic states in our DFT code, 3 runs (120 atoms): 29 to 49 s each on one H100.", "HSE06 in our DFT code: both charges' relaxations, the points of both curves, and the searches for lower electronic states (120 atoms): 274 s on one H100.", "HSE06 relaxation of the perfect supercell, and band edges in the primitive cell, in our DFT code (120 atoms): 19 s on one H200.", "HSE06 electron–phonon couplings with the band edges in our DFT code (120 atoms): 313 s on one H100.", "DD-r²SCAN in our DFT code: both charges' relaxations, the points of both curves, and the searches for lower electronic states (120 atoms): 322 s on one H100.", "DD-r²SCAN relaxation of the perfect supercell, and band edges in the primitive cell, in our DFT code (120 atoms): 19 s on one H200.", "HISS in our DFT code: both charges' relaxations, the points of both curves, and the searches for lower electronic states (120 atoms): 311 s on one H100.", "HISS relaxation of the perfect supercell, and band edges in the primitive cell, in our DFT code (120 atoms): 31 s on one H200.", "r²SCAN in our DFT code: both charges' relaxations, the points of both curves, and the searches for lower electronic states (120 atoms): 1,426 s on 32 vCPUs (Intel Xeon 6975P-C).", "r²SCAN relaxation of the perfect supercell, and band edges in the primitive cell, in our DFT code (120 atoms): 18 s on 32 vCPUs (AMD EPYC)."]}